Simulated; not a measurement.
{"fragment": "NH2NH", "formula": "H3N2", "covered_by": "(Cp)*, 3 in the cell, or 1.9 a nm²", "abbreviations": {"Cp": "cyclopentadienyl, C5H5"}, "face": "Ru(0001)", "about": "Part of a network of reactions for the thermal atomic layer deposition of Ru on itself. The slab was cut from the crystal at rev-vdW-DF2's lattice (a = 2.711, c = 4.276 Å), and is 6.4 Å thick, with its lowest 50% of atoms held. In rev-vdW-DF2's tests of this slab with Cl, CO and an adatom, a finer k-mesh than the energies' moved an energy of adsorption by up to 0.01 eV (0.5%), a wider cell (where the site was the same) by 0.01 eV (0.6%), and more held layers by 0.07 eV (3.3%), where the percentages are of those energies' mean size.", "method": "Plane-wave PAW DFT in our DFT code. rev-vdW-DF2 made the structures and vibrations, from starts that learned potentials proposed, and r²SCAN+rVV10, optB88-vdW and RPBE are single points on those structures. optB88-vdW is close kin to rev-vdW-DF2, so their agreement shows little. RPBE has no dispersion, so it binds large fragments too weakly, to the slab and to each other. A star marks what is adsorbed. Energies are electronic, with no zero-point energy unless they say so. PET-MAD ran with D3 dispersion. The slab is Ru100, with its lowest 50 atoms held, in a cell of 1.59 nm² by 22.5 Å, with a dipole correction. Its k-mesh is 2×2 shifted for structures and 3×3 shifted for energies, which are extrapolated from a Gaussian smearing of 0.2 eV. Each energy had a search for lower electronic states. rev-vdW-DF2's also tested for a magnet, and the other methods have spin only where it found one. In a bond or a structure the slab's atoms are marked (s) and the layer's (l), and z is from the slab's highest atom under the layer alone. Atoms count as bonded within 1.22 times the sum of their covalent radii plus 0.1 Å, and hollows of different stacking aren't told apart. Wavenumbers are with the slab held still, so by the reduced mass the stretch of a bond to one of its atoms is too low, by up to about half where that atom is much the lighter. The layer is held still too, so the stretch of a heavy atom's bond to one of its light atoms can be several times too low. The layer's copies are spectators, and whatever the equation names is added to them. Every structure has that same count, which stay whole on the slab but are arranged anew, and its energy is taken against the layer alone, as its own search arranged it, which needn't be the lowest way. What is added can squeeze the spectators into the rest of a small cell, which can cost more than on a wide face at this coverage. Only a metal atom that is added, bare or in a complex, may bond to spectators, and not if one of its ligands is their like. Any other bond to one counts as another species, and so as another step. Whether such a layer would form, or last at a process's temperature, isn't tested here.", "the_layer_alone_in_rev-vdW-DF2": {"copies_by_their_bonds": {"C to 1 Ru (×5)": 3}}, "known_errors": ["Against 9 binding energies of H, O and small molecules on Ru, Rh and Ir, derived from measurements, the mean absolute error was 0.33 eV (29% of the mean size) in rev-vdW-DF2, 0.49 (43%) in r²SCAN+rVV10, 0.33 (29%) in optB88-vdW and 0.29 (25%) in RPBE. In rev-vdW-DF2, all of them were too strong. RPBE's error is mostly that of NH₃ and two alkanes, which it binds too weakly or not at all. In rev-vdW-DF2, 7 differences between them of over 0.2 eV (0.61 on average) were 25% off, and 100% had the right sign. So rev-vdW-DF2 missed our pass mark (0.2 eV and 25%, with differences under 50% off and 85% right in sign). Trends between faces are barely tested. No measured case had a halogen, a precursor or a large ligand, or was on Mo or a compound.", "That check is of clean faces. Among spectators only two values were checked, water's binding among O on Ru and CO's barrier to burning among O on Rh (with 0.44 of a layer, against the measured 0.5), and the mean absolute error was 0.18 eV (20% of the mean size) in rev-vdW-DF2, 0.33 (37%) in r²SCAN+rVV10, 0.18 (21%) in optB88-vdW and 0.27 (30%) in RPBE. These are too few for a pass.", "A lower arrangement may exist. A fragment that is no step's reactant has seldom had such a start.", "Of 161 random states and tops on covered faces, a search twice as long from another seed found one lower by over 0.1 eV for 29 (18%), by 1.12 eV at most, and only a higher one for 25. It found one for 1 of the 2 that had none.", "In 14 random cases with no spin in the narrower cells, VASP's r²SCAN+rVV10 gave the saddles' heights over their two ends within 0.008 eV of this program's on average (1.0% of their mean size), and 0.04 eV at worst."], "search": "The learned potential PET-MAD relaxed 73 starts, and then 32 changes to the lowest. Some were set aside, as it bonded to a spectator (2 starts). Another learned potential relaxed the lowest again. DFT relaxed 4 of the proposed structures.", "reaction": "2 NH3(g) → NH2NH* + 1.5 H2(g)", "its_energy_eV": {"covered": {"rev-vdW-DF2": 0.38, "r²SCAN+rVV10": 0.38, "optB88-vdW": 0.41, "RPBE": 1.56, "range": "1.18 eV, 173% of their mean size (0.03 eV without RPBE)", "signs": "agree"}, "clean": {"rev-vdW-DF2": 0.04, "r²SCAN+rVV10": 0.05, "optB88-vdW": 0.08, "RPBE": 1.09}}, "rise_from_the_clean_face_eV": {"rev-vdW-DF2": 0.34, "r²SCAN+rVV10": 0.33, "optB88-vdW": 0.33, "RPBE": 0.48, "range": "0.15 eV, 41% of their mean size (0.01 eV without RPBE)", "signs": "agree"}, "in_rev-vdW-DF2": {"bonded": "N to 2 Ru; N to 1 Ru", "bonded_on_the_clean_face": "N to 2 Ru; N to 1 Ru", "bonds_to_the_slab_Å": {"N1–Ru(s)": [2.14, 2.14], "N3–Ru(s)": [2.18]}, "own_bonds_Å": {"N1–H2": 1.03, "N1–N3": 1.45, "N3–H4": 1.03, "N3–H5": 1.03}, "bader_charge_e": -0.32, "bader_charges_e": {"N1": -0.71, "H2": 0.34, "N3": -0.68, "H4": 0.37, "H5": 0.36}, "work_function_eV": {"the_layer_alone": 3.97, "with_it": 3.6}, "wavenumbers_cm-1": "210 224 326 375 469 593 680 875 1020 1182 1282 1551 3259 3263 3346", "to_the_nearest_spectators_Å": ["H5–H(l) 2.02", "H2–H(l) 2.38", "N1–H(l) 3.41"], "structure_Å": "N1 0.00 0.00 1.59; H2 -0.03 -0.61 2.43; N3 -0.04 1.40 1.97; H4 -0.93 1.64 2.44; H5 0.76 1.67 2.56; Ru(s) -1.29 -0.23 -0.09; Ru(s) 1.31 -0.23 -0.08; Ru(s) -0.01 2.15 -0.08; H(l) 2.70 1.12 2.56; H(l) -1.85 -2.14 2.57; H(l) 3.01 -1.31 2.51"}, "notes": ["Some of the clean face's values are from a cell of another width."], "run_times": ["a search for a fragment's layers with the learned potential PET-MAD (180 atoms): 3,117 s on 16 vCPUs (AMD EPYC).", "anneals by molecular dynamics, and relaxations with a learned potential, and not DFT (130 atoms): 112 s on one shared H100.", "relaxations with a learned potential, and not DFT, 2 runs (130 to 135 atoms): 1 to 2 s each on one shared H100.", "rev-vdW-DF2 relaxation of a slab in our DFT code, 8 runs (130 to 135 atoms): 267 to 1,889 s each on 16 vCPUs (AMD EPYC, Intel Xeon).", "rev-vdW-DF2 single point on a slab in our DFT code, with a search for lower electronic states, 4 runs (130 to 135 atoms): 76 to 1,208 s each on 16 vCPUs (AMD EPYC).", "a search for a fragment's poses with the learned potential PET-MAD (105 atoms): 155 s on 16 vCPUs (AMD EPYC).", "a search for a fragment's poses among spectators with the learned potential PET-MAD (135 atoms): 689 s on 16 vCPUs (Intel Xeon).", "r²SCAN+rVV10 single point on a slab in our DFT code, with a search for lower electronic states, 2 runs (130 to 135 atoms): 284 to 433 s each on 16 vCPUs (AMD EPYC).", "optB88-vdW single point on a slab in our DFT code, with a search for lower electronic states, 2 runs (130 to 135 atoms): 132 to 160 s each on 16 vCPUs (AMD EPYC).", "RPBE single point on a slab in our DFT code, with a search for lower electronic states, 2 runs (130 to 135 atoms): 126 to 177 s each on 16 vCPUs (AMD EPYC, Intel Xeon).", "rev-vdW-DF2 force constants of an adsorbate by finite differences in our DFT code (135 atoms): 1,942 s on 16 vCPUs (Intel Xeon)."]}